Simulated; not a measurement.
{"formula": "Cs5BrCl4", "space_group": "I4/m", "property": "refractive index and optical absorption", "method": {"name": "r²SCAN+rVV10 by independent particles, moved to HSE06's gap, without excitons, local fields, phonons or spin–orbit coupling", "program": "dft", "known_error": "In our tests on 54 crystals with direct gaps over 1.2 eV, it missed the refractive index measured below the gap by 3% on average, while Abbe numbers were about a quarter too high, and absorption near the edge was often only half the measured."}, "notes": ["The onsets rest on HSE06's gap, which is too narrow in such halides, and leave out excitons, which lower a real edge and so take back part of that error. In our tests on five, that gap lay from 1.5 eV under the measured edge of absorption to 0.3 above it.", "The remaining notes are on the crystal's structure and ground state.", "The gap of a halide in r²SCAN+rVV10 is typically 25 to 35% too narrow, by our tests."], "caution": "Some of these results are doubtful; see the notes after them.", "structure": {"cell": {"a": 11.039, "c": 6.992}, "sites": [["Cs", "2a", 0, 0, 0], ["Cs", "8h", 0.1924, 0.3969, 0], ["Br", "2b", 0, 0, 0.5], ["Cl", "8h", 0.1033, 0.7, 0]], "relaxed_in": "r²SCAN+rVV10", "starting_structure": "a calculated one from the Alexandria database"}, "values": {"refractive_index_at_long_wavelengths": 1.59, "electronic_permittivity": 2.52, "refractive_index_at_589_nm": 1.61, "birefringence_at_long_wavelengths": 0.0, "birefringence_at_589_nm": 0.0, "abbe_number": 45, "onset_of_direct_absorption_at_1_per_μm_eV": 5.98, "onset_above_band_gap_eV": 0.21, "onset_of_direct_absorption_at_10_per_μm_eV": 6.51, "direct_absorption_at_589_nm_per_μm": 0, "efficiency_of_an_ideal_solar_cell_0.5_μm_thick_by_direct_absorption_percent": 0.0}, "ground_state": {"method": "r²SCAN+rVV10", "program": "dft", "energy_above_hull_meV_per_atom": 42, "magnetic_order": "none"}, "notes_on_the_results": {"notes": ["Every transition is moved up by 0.72 eV, which makes the least direct gap 5.77 eV, as in HSE06. That is also its band gap.", "The transition across r²SCAN+rVV10's least direct gap, at Γ, is weak: its Kane energy 2|p|²/m is 0.52 eV, as a mean over polarisations (0.00 across c and 1.5 along c). The first transition at that point whose mean Kane energy is 1 eV or more lies 0.19 eV higher.", "The polarisations' onsets lie close together: their spread, from where one reaches 1 per μm to where all do, is 0.07 eV.", "Up to 13 eV, the mean ε₂, smoothed by 0.1 eV, has peaks of 2.4 at 8.3 eV, 3.5 at 9.8 eV and 2.6 at 10.9 eV.", "Spin–orbit coupling, which is left out, narrows the band gap by 0.08 eV, and may move the onsets by as much."]}, "run_times": {"this_property": ["HSE06 single point with band energies (10 atoms, 3×3×3 k-mesh, bands at 4 k-points): 28 s on 16 vCPUs (Intel Xeon).", "r²SCAN+rVV10 single point with independent-particle optics (10 atoms, 45 k-points, 111 bands, k·p interpolation between the k-points): 29 s on 4 vCPUs (AMD EPYC).", "r²SCAN+rVV10 single point with independent-particle optics (10 atoms, 45 k-points, 1 k-point for the optics, 37 empty bands): 18 s on 4 vCPUs (AMD EPYC).", "Together these used 11 vCPU-minutes."]}}